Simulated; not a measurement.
{"material": "amorphous In₄₆Ga₂₈Zn₂₀Zr₆ oxide", "nominal_atomic_percent": {"Ga": 11.52, "In": 18.93, "O": 58.85, "Zn": 8.23, "Zr": 2.47}, "how_its_cells_were_made": "The learned potential PET-MAD-S 1.6 cooled 6 melts of about 98 atoms (starting temperature 3200 to 3600 K) at 71 to 210 K/ps, with its pressure corrected to DFT's, to 45% of their starting temperature, and then to 300 K in a few ps. VASP, in r²SCAN+rVV10 without spin, then relaxed each glass's atoms and volume at 0 K. Springs kept the hot anions from pairing. So fast a quench leaves more disorder than a real glass has, and the composition may really crystallise or unmix.", "cell": "Number 6 of 6. One cell's values scatter about the glass's.", "atoms_in_the_cell": {"Ga": 11, "In": 19, "O": 59, "Zn": 8, "Zr": 3}, "structure": {"method": "A learned potential's quench, last relaxed in r²SCAN+rVV10 by our DFT code.", "cubic_cell_side_angstrom": 10.846, "positions_angstrom": {"Ga": [[9.97, 10.61, 10.79], [3.57, 2.36, 9.32], [6.2, 6.82, 1.31], [7.9, 6.59, 7.15], [0.35, 8.12, 10.36], [9.68, 2.75, 10.6], [2.01, 7.64, 4.63], [8.49, 9.68, 7.79], [4.8, 9.85, 1.1], [7.79, 1.35, 5.85], [2.72, 4.5, 7.29]], "In": [[9.47, 8.46, 2.56], [10.75, 10.28, 5.81], [4.7, 1.26, 3.28], [1.76, 10.44, 3.47], [0.19, 7.19, 7.32], [5.68, 9.11, 9.27], [2.0, 0.63, 0.44], [8.36, 7.13, 10.09], [6.9, 6.0, 4.04], [10.09, 1.61, 3.05], [5.54, 5.21, 9.16], [7.32, 1.0, 1.13], [4.74, 3.82, 1.12], [2.97, 7.48, 9.19], [6.47, 1.51, 8.91], [9.36, 4.94, 1.83], [10.29, 5.25, 4.64], [4.8, 7.63, 6.41], [1.61, 3.54, 1.89]], "O": [[4.55, 4.67, 7.4], [5.8, 0.03, 10.62], [0.57, 1.11, 4.65], [1.86, 5.88, 8.16], [0.05, 1.34, 10.28], [4.65, 1.71, 7.67], [9.06, 10.76, 1.54], [3.01, 0.61, 9.54], [6.64, 8.05, 10.81], [5.39, 5.56, 2.67], [2.67, 5.41, 2.49], [3.4, 0.72, 4.88], [7.57, 8.06, 8.19], [0.08, 3.75, 3.33], [8.99, 0.3, 6.7], [8.4, 1.79, 4.21], [4.69, 5.79, 0.2], [9.34, 5.56, 6.58], [2.13, 8.24, 2.88], [6.03, 1.17, 5.26], [8.11, 1.74, 10.12], [1.84, 9.28, 5.41], [3.6, 6.66, 5.01], [2.57, 3.79, 5.58], [1.12, 1.4, 2.12], [9.31, 9.63, 9.43], [2.97, 2.88, 0.33], [10.51, 9.79, 3.68], [6.59, 6.68, 5.91], [2.16, 3.19, 8.46], [6.03, 10.63, 2.46], [3.85, 8.74, 10.68], [7.36, 2.69, 7.16], [6.6, 10.49, 7.85], [1.19, 0.71, 7.17], [0.76, 9.75, 0.37], [6.08, 2.48, 2.06], [8.96, 2.76, 1.52], [9.74, 7.84, 0.64], [0.9, 6.47, 5.5], [9.7, 8.63, 6.65], [0.07, 4.24, 0.44], [1.29, 8.6, 8.63], [5.34, 9.26, 5.25], [5.28, 3.16, 9.86], [1.78, 6.92, 0.02], [10.15, 3.49, 8.85], [3.4, 10.81, 1.99], [10.12, 6.52, 3.02], [4.88, 7.15, 8.46], [7.52, 5.41, 8.61], [4.89, 8.15, 2.09], [8.35, 4.62, 3.78], [3.98, 9.42, 7.65], [10.28, 6.68, 9.23], [3.59, 3.07, 2.97], [7.67, 5.68, 0.77], [7.42, 7.74, 2.94], [5.65, 4.0, 4.74]], "Zn": [[0.55, 5.03, 9.56], [6.11, 9.02, 3.54], [5.51, 3.19, 6.5], [7.15, 3.11, 3.58], [0.55, 1.98, 8.44], [2.22, 10.28, 8.2], [8.67, 3.99, 7.78], [1.95, 1.93, 5.67]], "Zr": [[3.13, 7.15, 1.53], [4.69, 0.03, 6.33], [3.84, 4.72, 4.15]]}}, "density": {"method": "The volume that VASP's r²SCAN+rVV10 gave after the learned potential's quench.", "known_error": "It was 4% from the measured density (root mean square) in 45 oxide glasses and dense films.", "g_per_cm3": 6.1}, "thermal_conductivity": {"method": "Calculated by the harmonic theory of Allen and Feldman, in r²SCAN+rVV10 without spin, by our plane-wave PAW DFT code. That relaxed the cell's atoms again at its volume, to 0.003 eV/Å, and found its force constants by perturbation theory, at 500 eV and Γ. They were interpolated to 4×4×4 wavevectors, with the long-ranged forces of the Born charges. A mode's diffusivity sums its couplings to the others by the heat flux, and we gave that sum's delta function a Gaussian's standard deviation of 0.98 meV, which is four spacings of the lower half of the modes. The modes have Bose–Einstein statistics, and the structure is frozen at every temperature. Anharmonicity, the long free paths of sound waves, any electrons' heat and a film's interfaces are left out.", "known_error": "It usually reads low, and it failed its check on films. For about 55 bulk oxide glasses at room temperature, it gave a median 0.8 of the measured value, and 0.65 to 1.1 for eight in ten. About a quarter of those were measured as diffusivities, which we multiplied by our own heat capacities. For 19 oxide and nitride films the median was 0.8 too, but that range was 0.5 to 1.6, and it predicted the changes between one laboratory's films no better than assuming none. In–Zn and In–Ga–Zn oxides read 0.45 to 0.75, and no oxide of Hf or Zr could be checked. Other temperatures are nearly unchecked, and the cold values can be much lower still, as Si₃N₄'s was at 100 K.", "at_300_k_w_per_m_k": 0.838, "along_x_y_and_z_at_300_k_w_per_m_k": [0.802, 0.813, 0.9], "by_temperature_w_per_m_k": {"100 K": 0.472, "150 K": 0.623, "200 K": 0.724, "250 K": 0.792, "300 K": 0.838, "400 K": 0.894, "500 K": 0.924, "600 K": 0.942}}, "dielectric_response": {"method": "Perturbation theory in r²SCAN+rVV10 by our DFT code, on a shifted 2×2×2 mesh, with the ions' part from the harmonic modes at Γ. One soft mode can dominate that part in a cell.", "known_error": "These weren't themselves checked against measurements. In 356 oxide cells both constants were a median 2% above those of a method in VASP, whose static constant erred by about 25% against measured oxides. That one was 1.6 to 1.8 times too high for five of nine films with much La or Zr, and only 0.4 to 0.6 of the four highest measured constants, those of Nb₂O₅, SrTa₂O₆, LaLuO₃ and a bismuth borate.", "electronic_dielectric_constant": 4.19, "static_dielectric_constant": 18.1, "mean_born_charges_e": {"Ga": 2.96, "In": 3.28, "O": -2.16, "Zn": 2.17, "Zr": 5.05}}, "notes_on_the_results": {"remarks": ["1 of the 6 melts showed Bragg peaks at first, and ended amorphous only when cooled again, faster."]}, "run_times": ["r²SCAN+rVV10 relaxation, perturbation theory with a field and Allen–Feldman sums in our DFT code (100 atoms): 608 s on 16 vCPUs (AMD EPYC)."]}